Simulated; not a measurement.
{"formula": "Sc6AlSn2", "space_group": "P-62m", "property": "Bader charges", "method": {"name": "r²SCAN, with Bader's analysis of the density", "program": "our DFT code", "known_error": "In our tests on over 100 crystals, our DFT code's and VASP's mean charges of an element differed by 0.01 e in the median, and by about 0.3 e at most, in perchlorates, where our DFT code's match a calculation with all the electrons."}, "notes": ["Sites are numbered by element in the order of the structure's list, and are given only where an element's atoms differ by 0.05 e or more.", "A Bader charge is not an oxidation state: in a salt it's usually smaller, and in an alloy it also counts how the atoms share the space.", "Our own script averages the atoms' charges, and gives any maximum of the density on a bond between two like atoms of a non-metal or metalloid to those atoms.", "Electrons between the atoms, as in an electride, count as an atom's unless the density has a maximum there.", "The values leave out spin–orbit coupling.", "The remaining notes are on the crystal's structure and ground state.", "r²SCAN can give a metal moments that are too large, or that the real one lacks, and can choose the wrong order."], "values": {"mean_charges_e": {"Sc": 1.28, "Al": -2.83, "Sn": -2.43}, "charges_of_unlike_sites_e": {"Sc1": 1.33, "Sc2": 1.24}, "mean_basin_volumes_Å3": {"Sc": 14.7, "Al": 38.9, "Sn": 42.2}}, "structure": {"cell": {"a": 7.702, "c": 4.117}, "sites": [["Sc", "3f", 0.4061, 0, 0], ["Sc", "3g", 0.7527, 0, 0.5], ["Al", "1a", 0, 0, 0], ["Sn", "2d", "1/3", "2/3", 0.5]], "relaxed_in": "r²SCAN", "starting_structure": "a calculated one from the Alexandria database"}, "ground_state": {"method": "r²SCAN", "program": "our DFT code", "energy_above_hull_meV_per_atom": 35, "magnetic_order": "ferromagnetic"}, "run_times": {"this_property": ["Our DFT code, r²SCAN single point with Bader charges (9 atoms, 588 k-points, spin-polarised): 3.4 min on 4 vCPUs (Intel Xeon)."]}}